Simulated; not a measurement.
{"material": "amorphous Si₆₁Al₂₃Ge₁₆ oxide", "family": "silicate glasses and oxynitrides", "design": {"base": "Si", "second": "Al", "second_percent": 23, "third": "Ge", "third_percent": 16, "fourth": null, "fourth_percent": 0, "nitrogen": 0}, "nominal_atomic_percent": {"Al": 7.97, "Ge": 5.55, "O": 65.34, "Si": 21.14}, "method": "The learned potential PET-MAD-S 1.6 cooled 6 melts of about 100 atoms (starting temperature 3800 to 4300 K) at 84 to 95 K/ps, with its pressure corrected to DFT's, to 45% of their starting temperature, and then to 300 K in a few ps. r²SCAN+rVV10 then relaxed each glass's atoms and volume at 0 K. Springs kept the hot anions from pairing. So fast a quench leaves more disorder than a real glass has, and the composition may really crystallise or unmix. VASP then calculated the cells in r²SCAN+rVV10 at one k-point, without spin. A cell counts as relaxed if no force is over 0.15 eV/Å. A learned potential proposes how the ions follow a strain or a field, and directions in which it slides are pinned. That can leave one cell's modulus a fifth too high. The moduli are Voigt's averages, an upper bound. Neighbours are counted within 1.32 times the cation's usual distance to its three nearest anions, and their means are over the cations. The mean bond length averages each kind of bond's median. The formation energy is from the elements' crystals and molecules, whose runs had their own cutoff and k-meshes, with no correction. The electrons' responses are plain r²SCAN's. The spectrum is of independent electrons on a finer mesh, with the empty bands raised by HSE06's shift. Tauc's line is fitted where α is 30,000 to 200,000 per cm, and no gap is given where it ends well below the cells' lowest transitions. The index is at 633 nm, from ε∞ in a finite field, with that spectrum's dispersion.", "check_against_measurements": {"summary": "Against measurements on dense films and bulk glasses of oxides and oxynitrides, this method's mean error, and its root-mean-square error in a change, were: density 1% low and 5% (45 cases); Young's modulus 18% low and 21% (29 cases); index 1% high and 3% (34 cases); dielectric constant κ 3% low and 37% (76 cases); Tauc gap 13% low and 23% (31 cases, and 1 with no value). Over amorphous materials of all sorts, they were 1% high and 2% for 50 bond lengths, and 1% high and 13% for 53 coordination numbers. No formation energy or thermal conductivity was compared.", "properties": {"density": {"bar": "met", "least_change_taken_as_resolved": "12%"}, "Young's modulus": {"bar": "missed, with an error in a change of 21% (23% among films), against a bar of 11% and 64% for predicting no change", "least_change_taken_as_resolved": "26%"}, "refractive index": {"bar": "missed, with an error in a change of 4.1% among films, against a bar of 3.5% and 19% for predicting no change", "least_change_taken_as_resolved": "7%"}, "dielectric constant κ": {"bar": "missed, with an error in a change of 37% (45% among films), against a bar of 15% and 90% for predicting no change", "least_change_taken_as_resolved": "57%"}, "Tauc gap": {"bar": "missed, with an error in a change of 23%, against a bar of 9% and 39% for predicting no change", "least_change_taken_as_resolved": "26%"}, "mean bond length": {"bar": "missed, with an error in a change of 2.7% among films, against a bar of 2% and 22% for predicting no change", "least_change_taken_as_resolved": "4%"}, "mean coordination number": {"bar": "missed, with an error in a change of 13% (15% among films), against a bar of 10% and 69% for predicting no change", "least_change_taken_as_resolved": "17%"}}}, "density_g_per_cm3": {"mean": 2.626, "standard_error": 0.059, "cells": 6}, "youngs_modulus_gpa": {"mean": 71.827, "standard_error": 3.562, "cells": 6}, "refractive_index": {"mean": 1.532, "standard_error": 0.019, "cells": 4}, "static_dielectric_constant": {"mean": 4.891, "standard_error": 0.207, "cells": 4}, "tauc_gap_ev": {"mean": 5.399, "standard_error": 0.124, "cells": 4}, "mean_coordination": {"mean": 4.019, "standard_error": 0.01, "cells": 6}, "mean_bond_length_angstrom": {"mean": 1.669, "standard_error": 0.001, "cells": 6}, "formation_energy_ev_per_atom": {"mean": -2.774, "standard_error": 0.008, "cells": 6}, "reuss_lower_bound_on_youngs_modulus_gpa": 67.321, "neighbours": {"Al": {"O": {"number": 4.083, "median_distance_angstrom": 1.746}}, "Ge": {"O": {"number": 4.0, "median_distance_angstrom": 1.742}}, "O": {"Al": {"number": 0.5, "median_distance_angstrom": 1.746}, "Ge": {"number": 0.337, "median_distance_angstrom": 1.742}, "Si": {"number": 1.296, "median_distance_angstrom": 1.62}}, "Si": {"O": {"number": 4.0, "median_distance_angstrom": 1.62}}}, "spectrum": {"note": "Near and below the gap it includes the defect states that so fast a quench leaves.", "photon_energy_ev": [4.4, 4.9, 5.4, 5.9, 6.4, 6.9, 7.4, 7.9, 8.4], "epsilon_2": [0.0, 0.004, 0.022, 0.037, 0.091, 0.182, 0.307, 0.499, 0.575]}, "notes_on_the_results": {"remarks": ["HSE06's highest filled and lowest empty levels at Γ, which may be a defect's, lie 5.42, 5.75, 4.26, 4.98 eV apart in the cells. It puts the six levels on each side of the gap 1.29 eV further apart, on average, than r²SCAN does.", "Tauc's line is fitted to the cells' mean r²SCAN spectrum of independent electrons, raised by that much, where α is 30,000 to 200,000 cm⁻¹. α first reaches 10,000 cm⁻¹ at 6.20 eV and 100,000 cm⁻¹ at 7.75 eV.", "The cells' own indices are 1.523, 1.499, 1.518, 1.585, and those cells' mean density is 2.626 g/cm³."]}, "run_times": ["melt and quench on the learned potential PET-MAD-S 1.6 (with VASP's single points, to correct its pressure), 6 runs (98 to 101 atoms): 7,199 to 15,813 s each on 4 vCPUs (AMD EPYC, Intel Xeon).", "r²SCAN+rVV10 relaxation in VASP, 6 runs (98 to 101 atoms): 493 to 1,123 s each on 16 vCPUs (AMD EPYC, Intel Xeon).", "r²SCAN response to a field in VASP, 4 runs (98 to 101 atoms): 991 to 2,062 s each on 16 vCPUs (AMD EPYC, Intel Xeon).", "r²SCAN+rVV10 force constants in VASP, 4 runs (98 to 101 atoms): 842 to 1,354 s each on 16 vCPUs (AMD EPYC, Intel Xeon).", "r²SCAN+rVV10 elastic constants in VASP, 6 runs (98 to 101 atoms): 1,732 to 3,555 s each on 16 vCPUs (AMD EPYC).", "HSE06 levels in VASP, 4 runs (98 to 101 atoms): 195 to 227 s each on 16 vCPUs (AMD EPYC).", "r²SCAN optical spectrum in VASP, 4 runs (98 to 101 atoms): 564 to 885 s each on 16 vCPUs (AMD EPYC).", "r²SCAN response to a field in VASP (again, by damped steps, as the Born charges had missed their sum rule), 2 runs (98 to 101 atoms): 1,531 to 2,455 s each on 16 vCPUs (AMD EPYC, Intel Xeon)."]}